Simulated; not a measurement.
{"formula": "Ce3AlTiS7", "space_group": "P6_3", "property": "surface energy and band edges", "of": {"face": "(1 0 -1 1)", "terminations": ["AlS, with half a plane of S at 0.28 Å, half a plane of S at 0.37 Å and Ce at 0.70 Å beneath it as cut", "half a plane of S, with half a plane of S at 0.21 Å and Ti at 0.78 Å beneath it as cut"]}, "method": {"name": "r²SCAN on a slab", "program": "dft", "known_error": "Magnets with a gap are untested, and on ten faces of other crystals ionisation energies were on average 0.8 eV too low in r²SCAN and 0.4 eV off in HSE06, and up to 1.7 and 1.1 too low."}, "notes": ["The slab was started in the crystal's magnetic order, and no other was tried at the face.", "Its f electrons can settle in other orbitals than the crystal's, which isn't checked directly. In our tests that moved a metal's surface energy by about 0.1 J/m², and made an oxide's far too high.", "The moments are sizes, for each element's outermost atoms, however deep those lie. Each is within a sphere whose radius is about 0.4 of its atom's shortest bond, so a change in that bond at the face changes the value by that alone.", "The cut isn't flat, but goes round some atoms.", "The cut breaks 7.5 Ce–S (2.89 to 3.07 Å), 2.8 Ti–S (2.53 to 2.55 Å), 1.9 Al–S (2.24 Å) and 0.9 Ti–Ti (3.13 Å) bonds per nm², for the two new faces together.", "The slab's two sides differ, so its energy and stress are their means, and any pair of numbers is in the order of the terminations.", "The slab's atoms weren't shaken in DFT, so any distortion that orders the orbitals at the face may have been missed. In our tests with a U on six faces whose ions have a choice of orbitals, shaking lowered two surface energies, by 12 and 23%.", "The slab is bare and stoichiometric. A learned potential (PET-OMat) chose its cut and starting positions, from which r²SCAN relaxed it, with its middle held. A reconstruction may have been missed.", "The remaining notes are on the crystal's structure and ground state.", "r²SCAN leaves the 4f electron of trivalent Ce at the Fermi level, which can make an insulator a metal. A partly filled 4f shell has several states in r²SCAN, and a calculation can end in one that is up to 0.1 eV per atom above the lowest.", "Beside the open 4f shell of trivalent Ce, Eu or Yb, the gap in r²SCAN usually opens at the 4f levels, and was 4 to 8 times too narrow in our tests on five oxides.", "r²SCAN can choose the wrong magnetic order, or give one to a crystal that really has none."], "caution": "The crystal's structure or ground state is in some doubt; see the notes after the results.", "structure": {"cell": {"a": 10.012, "c": 6.268}, "sites": [["Ce", "6c", 0.1491, 0.3776, 0], ["Al", "2b", "1/3", "2/3", 0.4245], ["Ti", "2a", 0, 0, 0.3288], ["S", "2b", "1/3", "2/3", 0.7813], ["S", "6c", 0.0933, 0.2289, 0.5812], ["S", "6c", 0.0976, 0.5755, 0.2805]], "relaxed_in": "r²SCAN", "starting_structure": "a calculated one from the Materials Project", "slab": {"atoms": 96, "thickness_A": 20.3, "surface_cell": {"a": 9.98, "b": 11.82, "gamma": 65.1}}}, "values": {"mean_surface_energy_J_per_m2": 0.78, "ionisation_energy_eV": [3.78, 4.6], "electron_affinity_eV": [3.61, 4.43], "mean_tensile_surface_stress_averaged_over_directions_N_per_m": 0.4, "outer_atoms_move_out_from_slab_middle_A": [{"Al": -0.23, "S": 0.07}, {"S": -0.3}], "moment_within_spheres_of_topmost_atoms_μB": [{"Ce": 1.1, "Ti": 1.19}, {"Ce": 1.0, "Ti": 0.5}], "their_moment_within_spheres_in_the_crystal_μB": [{"Ce": 1.03, "Ti": 1.16}, {"Ce": 1.03, "Ti": 1.16}]}, "ground_state": {"method": "r²SCAN", "program": "dft", "energy_above_hull_meV_per_atom": 0, "magnetic_order": "ferromagnetic", "kind_of_order_is_decided_in_this_method": false}, "notes_on_the_results": {"notes": ["A calculation of the band edges in HSE06 failed.", "Another cut of this face gives 0.84 J/m², as the mean of its two sides.", "The remaining notes are on the crystal's structure and ground state.", "The magnetic order is undecided, since an order that lay near or below parallel spins in rougher runs has no final run on this structure.", "A distortion to a lower symmetry strains the crystal by up to 0.3% and shifts atoms by up to 0.04 Å, which is averaged out in the structure that is given."]}, "run_times": {"this_property": ["The learned potential PET-OMat, first guess at the structure, which DFT may not use (24 atoms): 9 s on 4 vCPUs (AMD EPYC).", "The learned potential PET-OMat, screening and relaxations of candidate slabs, 5 runs: from 62 s (at most 96 atoms, 1 face) to 4.2 min (at most 96 atoms, 13 faces) on 16 vCPUs, summing to 9.1 min.", "r²SCAN relaxation in a fixed cell, 7 runs (spin-polarised, cell with vacuum): from 6.5 min (48 atoms, 12 k-points, 7 steps) to 35 min (96 atoms, 6 k-points, 11 steps) on 16 vCPUs, summing to 2.4 h.", "r²SCAN single point, 11 runs (spin-polarised): from 2.5 min (24 atoms, 60 k-points) to 27 min (96 atoms, 9 k-points, cell with vacuum) on 16 vCPUs, summing to 2.5 h.", "r²SCAN single point, 2 runs (96 atoms, 30 k-points, spin-polarised, cell with vacuum): 39 to 63 min each on 32 vCPUs (Intel Xeon).", "r²SCAN single point with band energies, 4 runs (spin-polarised): from 3.3 min (24 atoms, 45 k-points, bands at 1 k-point) to 27 min (96 atoms, 9 k-points, bands at 14 k-points, cell with vacuum) on 16 vCPUs (Intel Xeon), summing to 67 min.", "HSE06 single point with band energies, with its SCF unconverged, 4 runs (24 atoms, 18 k-points, bands at 11 k-points, spin-polarised): 2.1 to 14 min each on 32 vCPUs (Intel Xeon), summing to 24 min.", "PBEsol+U single point, with its SCF unconverged (24 atoms, 8 k-points, spin-polarised): 6.2 min on 16 vCPUs (Intel Xeon).", "PBEsol+U single point, with its SCF unconverged (24 atoms, 8 k-points, spin-polarised): 19 min on 4 vCPUs (Intel Xeon).", "PBEsol+U single point (24 atoms, 8 k-points, spin-polarised): 13 min on 16 vCPUs (Intel Xeon).", "PBEsol+U single point (24 atoms, 8 k-points, spin-polarised): 2.4 min on 4 vCPUs (Intel Xeon).", "PBEsol+U search for the lowest filling of the orbitals (24 atoms, 8 k-points, spin-polarised, light settings): 8.6 min on 16 vCPUs (Intel Xeon).", "r²SCAN relaxation in a fixed cell, with its SCF unconverged, 2 runs (72 atoms, 18 k-points, spin-polarised, cell with vacuum): 5.6 to 7.3 h each on 16 vCPUs (Intel Xeon).", "r²SCAN relaxation in a fixed cell, out of memory (72 atoms, 18 k-points, spin-polarised, cell with vacuum): 4 s on 32 vCPUs (Intel Xeon).", "Together these used 382 vCPU-hours.", "These runs were for 4 cuts of its faces together."]}}